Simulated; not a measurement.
{"formula": "CdCO3", "space_group": "R-3c", "property": "the elastic constants, and the bulk, shear and Young's moduli", "method": {"name": "small strains, starting from the crystal as relaxed in MS2", "program": "VASP 6.6.1", "run_in": "MS2", "as_run": ["VASP strained the relaxed crystal, in MS2."], "in_general": "The cell is strained slightly along each independent direction, its atoms are relaxed, and the elastic constants are read from the stresses, in the ground state's own method and magnetic order. The moduli are Hill's means for a dense polycrystal at 0 K. They say how a perfect crystal gives at first, and nothing of when it yields or breaks. Our DFT code, VASP or ABINIT gives the forces and stresses, and our own scripts fit the constants to them. Outside our DFT code they also relax the atoms, and they correct VASP's stress for its cutoff."}, "notes": ["VASP strained the relaxed crystal, in MS2."], "caution": "Some of these results are doubtful; see the notes after them.", "structure": {"cell": {"a": 4.937, "c": 16.357}, "sites": [["Cd", "6b", 0, 0, 0], ["C", "6a", 0, 0, 0.25], ["O", "18e", 0.2607, 0, 0.25]], "relaxed_in": "MS2", "starting_structure": "a measured one from the Crystallography Open Database"}, "values": {"bulk_modulus_in_GPa": null, "shear_modulus_in_GPa": null, "Young's_modulus_in_GPa": null}, "notes_on_the_results": {"notes": ["Stiffness: no reliable result. Two cells with opposite strains lie on average 0.06 meV per atom lower than they would if their stress were linear in the strain, so the stresses give no reliable elastic constants. That happens where the atoms are about to shift off their places, and any strain of that kind tips them.", "A linear fit to the stresses all the same gives, in GPa, C₁₁ = 186, C₁₂ = 96.0, C₁₃ = 78.6, C₃₃ = 105, C₄₄ = 34.8, C₁₄ = 13.8 (atoms relaxed under strains of about 1%, x along a and y in the plane of a and b). Hill's mean of those gives a bulk modulus of 103 GPa and a shear modulus of 35.2 GPa. These numbers may be far off, and don't count as results."]}, "run_times": {"this_calculation": ["The learned potential PET-OMat, finite-difference Hessian to precondition DFT's relaxation, 5 runs (10 atoms): 8 to 13 s each on 4 vCPUs (AMD EPYC), summing to 60 s.", "VASP, MS2 relaxation in a fixed cell for the elastic constants, 5 runs (10 atoms, 196 k-points): from 56 s (2 steps) to 5.0 min (4 steps) on 16 vCPUs, summing to 17 min.", "Together these used 4.5 vCPU-hours."]}}